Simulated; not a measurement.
{"title": "On β-ZrF₄(-111), one Zr atom takes 2 I in exchange for the surface's halide", "sort": "ligand exchange", "process": "A model of a step in thermal atomic layer etching. Materials and reagents are varied systematically, so this pair needn't be a known or workable etch.", "surface": "β-ZrF₄(-111). The reacting atom is one of the top Zr atoms, chosen for its low coordination. It starts with 6 F as neighbours, of which 1 F is terminal.", "notation": "Each energy is that of its equation's right side less the left, so it's negative where energy is released. What isn't in square brackets is a gas.", "series": [{"series": "On fluorides and fluorinated surfaces, a metal atom takes 2 I in exchange for the surface's halide", "what_changes": "the surface", "here": "β-ZrF₄(-111)"}, {"series": "On surfaces of ZrF₄, a metal atom takes 2 I in exchange for the surface's halide", "what_changes": "the face or the site", "here": "β-ZrF₄(-111)"}, {"series": "On β-ZrF₄(-111), one Zr atom takes 2 of an anionic ligand in exchange for the surface's halide", "what_changes": "the ligand", "here": "I"}, {"series": "On β-ZrF₄(-111), one Zr atom takes one I after another", "what_changes": "their number", "here": 2}], "method": {"slab": "The slab was cut from the crystal, at r²SCAN+rVV10's lattice, as a stoichiometric and nonpolar one whose ending the learned potential PET-MAD chose. Both its sides were relaxed in r²SCAN+rVV10 before its lowest atoms were held. For this record DFT relaxed all but the 40 held atoms of the slab's 135 (Zr₂₇F₁₀₈), in a periodic cell of 12.59 by 15.35 Å at 112° (1.80 nm²) that is 30 Å high.", "dft": "Plane-wave PAW DFT in our DFT code, with a cutoff of 570 eV (around which the plane waves fade out), the Γ point alone, Gaussian smearing of 0.02 eV and a dipole correction. Each gas is one molecule in a box, at the same cutoff. Structures were converged on r²SCAN+rVV10's own forces, to 0.03 eV/Å unless a doubt says otherwise, by our optimiser, in which a learned potential only chooses the next point. Each energy is then a single point with a search for lower electronic states, magnetic ones included. The values in HSE06-D3(BJ), rev-vdW-DF2, RPBE and ωB97M-V are such single points on r²SCAN+rVV10's structures, and not those methods' own minima or saddles. RPBE has no dispersion term, so can put a state that dispersion binds, as it does a large adsorbed molecule, far too high.", "search": "Each changed surface was searched with the potential PET-MAD-S 1.6, learned from r²SCAN without spin, with D3(BJ) added, in 144 to 480 relaxations from random starts, short hot dynamics, ligands placed anew and hops of anions. Only forms in which every ligand is whole and bonded to the reacting atom, and no other metal atom has moved by over 1.6 Å, were counted. Those counts include a deeper search, from new starts and with more moves of anions, for the surface with 2 I on its Zr atom and 2 F fewer and the surface without its Zr atom and 4 F. The vacancy was also searched without the limit on moves, which gained 0.1 eV at most. Molecules' shapes and spins were searched with the learned potential OrbMol-v2. DFT relaxed the lowest one or few of each, and its own lowest is given. A lower form may exist.", "crystal": "The bulk crystal is ZrF₄ in the space group C2/c, relaxed in r²SCAN+rVV10, with a 3×3×4 mesh of k-points."}, "known_errors": ["This sort missed our check against the temperatures at which chlorosilanes and TiCl₄ begin to etch fluoride powders, which tests only an order. Over 17 cases, the energy of an atom's whole removal from one flat face in r²SCAN+rVV10 put 28 of 38 like pairs (74%) in the measured order, where the mark was 75% and chance gives 50%. Those cases rest on seven slabs, and no other ligand or sort of surface was tested.", "A search with twice the effort and another seed led DFT to a form of one of the changed surfaces over 0.1 eV lower in 11 of 46 repeated cases (by up to 1.33 eV). Those repeats were made without any deeper search. On halides, slabs with 1.5 to 2.1 times the atoms changed 12 cases' energies by 0.076 eV on average (2.1% of their mean size), and by at most 0.22. VASP, on the same structures and where it found the same total moments, changed 26 cases' energies by 0.035 eV on average (1.3% of their mean size), and by at most 0.18. A finer k-mesh changed 24 cases' energies by 0.007 eV on average (0.2% of their mean size), and by at most 0.08.", "With two or more ligands on the atom, one search alone can miss a far lower form. ", "Molecules and crystals passed our check of the changes between like cases, against measured or tabulated enthalpies, which include the vibrations that these energies lack. r²SCAN+rVV10's mean errors, with their shares of the enthalpies' mean size, were 0.17 eV (5%) for 19 sublimations of halides, 0.10 eV (9%) for 13 gaseous dimers and adducts, 0.31 eV (33%) for 9 gas reactions that each exchange two to four F for Cl (half of it from InF₃ alone) and 0.33 eV (35%) for 4 reactions that form gaseous acetylacetonates. In the first two groups its values mostly lie above the enthalpies. On r²SCAN+rVV10's structures the four shares were 4, 8, 50 and 52% in HSE06-D3(BJ); 11, 10, 39 and 46% in rev-vdW-DF2; 43, 42, 41 and 53% in RPBE; 4, 5, 35 and 24% in ωB97M-V.", "Energies are electronic ones, extrapolated to no smearing, with no zero-point, thermal or entropy terms and no spin–orbit coupling. They hold for this slab and coverage, and the slab's size wasn't varied for this case.", "These are differences between minima. No barrier was calculated, nor any decomposition of the ligands, and each gas is the one written molecule, though some would condense or form larger ones."], "values": [{"quantity": "energy to take up the last ligand from its acid", "definition": "[the surface with 1 I on its Zr atom and 1 F fewer] + HI → [the surface with 2 I on its Zr atom and 2 F fewer] + HF", "eV": {"r²SCAN+rVV10": 0.82, "HSE06-D3(BJ)": 0.54, "rev-vdW-DF2": 0.85, "RPBE": 1.14, "ωB97M-V": 0.86}, "agreement": "The 4 methods with dispersion agree on the sign, and span 0.32 eV, or 39% of r²SCAN+rVV10's value. RPBE, without dispersion, has the same sign as r²SCAN+rVV10."}, {"quantity": "energy for the atom to leave with its ligands", "definition": "[the surface with 2 I on its Zr atom and 2 F fewer] → [the surface without its Zr atom and 4 F] + ZrF₂I₂", "eV": {"r²SCAN+rVV10": 2.13, "HSE06-D3(BJ)": 2.06, "rev-vdW-DF2": 1.45, "RPBE": -0.42, "ωB97M-V": 2.13}, "agreement": "The 4 methods with dispersion agree on the sign, and span 0.68 eV, or 32% of r²SCAN+rVV10's value. RPBE, without dispersion, has the opposite sign to r²SCAN+rVV10."}, {"quantity": "energy for the atom to leave as its plain halide", "definition": "[the starting surface] → [the surface without its Zr atom and 4 F] + ZrF₄", "eV": {"r²SCAN+rVV10": 2.75, "HSE06-D3(BJ)": 2.41, "rev-vdW-DF2": 2.02, "RPBE": 0.52, "ωB97M-V": 2.74}, "agreement": "The 4 methods with dispersion agree on the sign, and span 0.73 eV, or 27% of r²SCAN+rVV10's value. RPBE, without dispersion, has the same sign as r²SCAN+rVV10."}, {"quantity": "energy of the whole removal from this site", "definition": "[the starting surface] + 2 HI → [the surface without its Zr atom and 4 F] + ZrF₂I₂ + 2 HF", "eV": {"r²SCAN+rVV10": 3.35, "HSE06-D3(BJ)": 2.86, "rev-vdW-DF2": 2.74, "RPBE": 1.24, "ωB97M-V": 3.45}, "agreement": "The 4 methods with dispersion agree on the sign, and span 0.71 eV, or 21% of r²SCAN+rVV10's value. RPBE, without dispersion, has the same sign as r²SCAN+rVV10."}, {"quantity": "energy of the whole removal from the bulk crystal", "definition": "[one Zr atom's share of the bulk crystal] + 2 HI → ZrF₂I₂ + 2 HF", "eV": {"r²SCAN+rVV10": 3.19, "HSE06-D3(BJ)": 2.73, "rev-vdW-DF2": 2.61, "RPBE": 1.09, "ωB97M-V": 3.33}, "agreement": "The 4 methods with dispersion agree on the sign, and span 0.72 eV, or 23% of r²SCAN+rVV10's value. RPBE, without dispersion, has the same sign as r²SCAN+rVV10."}, {"quantity": "energy to take up the last ligand from another reagent", "definition": "[the surface with 1 I on its Zr atom and 1 F fewer] + SiI₄ → [the surface with 2 I on its Zr atom and 2 F fewer] + SiFI₃", "eV": {"r²SCAN+rVV10": 0.25, "HSE06-D3(BJ)": 0.16, "rev-vdW-DF2": 0.35, "RPBE": 0.65, "ωB97M-V": 0.28}, "agreement": "The 4 methods with dispersion agree on the sign, and span 0.19 eV, or 76% of r²SCAN+rVV10's value. RPBE, without dispersion, has the same sign as r²SCAN+rVV10."}, {"quantity": "energy of the whole removal from this site by that reagent", "definition": "[the starting surface] + 2 SiI₄ → [the surface without its Zr atom and 4 F] + ZrF₂I₂ + 2 SiFI₃", "eV": {"r²SCAN+rVV10": 2.2, "HSE06-D3(BJ)": 2.12, "rev-vdW-DF2": 1.74, "RPBE": 0.28, "ωB97M-V": 2.3}, "agreement": "The 4 methods with dispersion agree on the sign, and span 0.56 eV, or 25% of r²SCAN+rVV10's value. RPBE, without dispersion, has the same sign as r²SCAN+rVV10."}], "notes": ["In the search for the surface with 2 I on its Zr atom and 2 F fewer, the learned potential met a form 0.41 eV below its own lowest, in which a ligand broke up or bonded to another atom than a metal's, and which DFT didn't calculate. That potential is unreliable where electrons pass to such a metal: it put a hydride on ZrF₄ 2.2 eV lower with its H moved to an F, which in r²SCAN+rVV10 is 2.7 eV higher.", "With 2 I, a form with a ligand on a neighbouring atom may lie lower."], "states": {"about": "All of these are r²SCAN+rVV10's, unless a key names another method. An atom's number is its place in the cell, and a bonded neighbour is any atom within about 1.3 times the sum of the covalent radii. A slab's gap and edges are those of the whole thin slab at its k-points, surface states and underside included, so they aren't the material's own. Where a molecule has no bound empty level, its LUMO is a state of its box. The dipole is the whole cell's, and is positive where its positive end is on top. Numbers differ from state to state. Positions are those of the reacting atom, its ligands and their bonded neighbours, or of the atoms around a vacancy, with the vacuum along +z.", "each": [{"state": "the starting surface", "formula": "Zr₂₇F₁₀₈", "bonded_neighbours_Å": {"Zr17": "F112 1.88, F49 1.99, F70 2.06, F61 2.09, F73 2.10, F77 2.11"}, "bonds_that_tie_it_to_the_surface_Å": {"Zr17": [1.99, 2.06, 2.09, 2.1, 2.11]}, "bader_charges_e": {"Zr17": 2.89}, "gap_eV": {"r²SCAN+rVV10": 5.53, "HSE06-D3(BJ)": 7.02}, "band_edges_from_the_vacuum_eV": {"r²SCAN+rVV10": {"highest_filled": -10.1, "lowest_empty": -4.57}, "HSE06-D3(BJ)": {"highest_filled": -11.23, "lowest_empty": -4.21}}, "dipole_e_Å": 0.5, "positions_Å": "Zr17 1.14 2.70 14.74; F49 -0.49 1.56 14.67; F61 -0.09 4.36 14.44; F70 2.49 1.14 14.52; F73 2.74 4.02 14.41; F77 0.91 2.79 12.64; F112 1.22 2.90 16.60"}, {"state": "the surface with 1 I on its Zr atom and 1 F fewer", "formula": "Zr₂₇IF₁₀₇", "other_starts_relaxed_by_dft_lie_higher_by_eV": [0.38], "bonded_neighbours_Å": {"Zr17": "F49 1.99, F69 2.06, F111 2.09, F72 2.09, F76 2.11, I135 2.71"}, "bonds_that_tie_it_to_the_surface_Å": {"Zr17": [1.99, 2.06, 2.09, 2.09, 2.11]}, "ligands'_bonds_to_metal_atoms_Å": ["I: I135–Zr17 2.71"], "rise_from_its_starting_place_Å": 0.02, "bader_charges_e": {"Zr17": 2.71, "I135": -0.48}, "gap_eV": {"r²SCAN+rVV10": 3.15, "HSE06-D3(BJ)": 3.97}, "dipole_e_Å": 0.57}, {"state": "the surface with 2 I on its Zr atom and 2 F fewer", "formula": "Zr₂₇I₂F₁₀₆", "other_starts_relaxed_by_dft_lie_higher_by_eV": [0.0, 0.06, 0.1], "bonded_neighbours_Å": {"Zr17": "F110 2.06, F69 2.07, F75 2.08, F60 2.08, I135 2.72, I134 2.83"}, "bonds_that_tie_it_to_the_surface_Å": {"Zr17": [2.06, 2.07, 2.08, 2.08]}, "ligands'_bonds_to_metal_atoms_Å": ["I: I134–Zr5 3.05, I134–Zr17 2.83", "I: I135–Zr17 2.72"], "rise_from_its_starting_place_Å": 0.16, "bader_charges_e": {"Zr17": 2.59, "I134": -0.47, "I135": -0.47, "sum over the ligands": -0.94}, "gap_eV": {"r²SCAN+rVV10": 2.87, "HSE06-D3(BJ)": 3.64}, "band_edges_from_the_vacuum_eV": {"r²SCAN+rVV10": {"highest_filled": -7.32, "lowest_empty": -4.45}, "HSE06-D3(BJ)": {"highest_filled": -7.75, "lowest_empty": -4.1}}, "dipole_e_Å": 0.61, "positions_Å": "Zr5 -2.87 0.62 13.86; Zr17 1.33 2.83 14.90; F60 -0.03 4.36 14.53; F69 2.57 1.20 14.57; F75 0.80 2.56 12.91; F110 2.85 4.08 14.26; I134 -0.75 1.23 15.96; I135 2.08 3.37 17.46"}, {"state": "HI", "formula": "HI", "bonded_neighbours_Å": {"H1": "I2 1.61"}, "bader_charges_e": {"H1": -0.06, "I2": 0.06}}, {"state": "HF", "formula": "HF", "bonded_neighbours_Å": {"H1": "F2 0.92"}, "bader_charges_e": {"H1": 0.72, "F2": -0.72}}, {"state": "the surface without its Zr atom and 4 F", "formula": "Zr₂₆F₁₀₄", "other_starts_relaxed_by_dft_lie_higher_by_eV": [0.15, 0.15, 0.18, 0.33], "bonded_neighbours_Å": {"F58": "Zr11 1.89", "F73": "Zr9 2.07, Zr12 2.27", "F67": "Zr14 1.88", "F107": "Zr10 1.88", "Zr11": "F58 1.89, F71 2.02, F105 2.02, F70 2.05, F44 2.08, F59 2.09", "Zr10": "F107 1.88, F55 2.07, F75 2.08, F56 2.09, F57 2.11, F52 2.13, F110 2.28", "Zr5": "F113 1.87, F95 1.99, F102 2.05, F40 2.07, F38 2.07, F94 2.14", "Zr12": "8 F at 2.07 to 2.27"}, "gap_eV": {"r²SCAN+rVV10": 5.57, "HSE06-D3(BJ)": 7.06}, "dipole_e_Å": 0.59, "positions_Å": "Zr5 -2.68 0.66 13.76; Zr10 4.08 5.87 13.94; Zr11 -1.80 5.21 13.11; Zr12 3.36 3.15 10.77; F58 -1.34 3.99 14.48; F67 3.82 1.12 14.95; F73 1.38 3.25 11.87; F107 3.25 5.22 15.50"}, {"state": "ZrF₂I₂", "formula": "ZrI₂F₂", "bonded_neighbours_Å": {"Zr1": "F3 1.88, F2 1.88, I5 2.71, I4 2.71"}, "bader_charges_e": {"Zr1": 2.39, "F2": -0.67, "F3": -0.67, "I4": -0.53, "I5": -0.53}, "homo_lumo_gap_eV": {"r²SCAN+rVV10": 4.06, "HSE06-D3(BJ)": 4.7}, "positions_Å": "Zr1 7.90 7.71 8.03; F2 8.70 6.92 9.54; F3 6.97 6.37 7.09; I4 6.16 9.62 8.82; I5 9.82 8.76 6.44"}, {"state": "ZrF₄", "formula": "ZrF₄", "bonded_neighbours_Å": {"Zr1": "F5 1.90, F3 1.90, F2 1.90, F4 1.90"}, "bader_charges_e": {"Zr1": 2.75, "F5": -0.69}}, {"state": "SiI₄", "formula": "SiI₄", "bonded_neighbours_Å": {"Si1": "I5 2.44, I3 2.44, I2 2.44, I4 2.44"}, "bader_charges_e": {"Si1": 2.04, "I5": -0.51}}, {"state": "SiFI₃", "formula": "SiI₃F", "bonded_neighbours_Å": {"Si1": "F2 1.58, I5 2.42, I3 2.42, I4 2.42"}, "bader_charges_e": {"Si1": 2.5, "F2": -0.87, "I5": -0.54}}]}, "run_times": ["r²SCAN+rVV10 relaxation in our DFT code, with the learned potential PET-MAD choosing the steps, 17 runs (130 to 135 atoms): 48 to 458 s each on 16 vCPUs (AMD EPYC, Intel Xeon).", "r²SCAN+rVV10 single point in our DFT code, with a search for lower electronic states, 17 runs (130 to 135 atoms): 89 to 391 s each on 16 vCPUs (AMD EPYC, Intel Xeon, Intel Xeon 6975P-C).", "search for low forms with the learned potential PET-MAD and D3(BJ), 7 runs (130 to 135 atoms): 1,402 to 3,024 s each on 16 vCPUs (AMD EPYC, Intel Xeon).", "search for low forms with the learned potential PET-MAD and D3(BJ) (135 atoms): 2,997 s on 32 vCPUs (AMD EPYC).", "rev-vdW-DF2 single point in our DFT code, with a search for lower electronic states, 5 runs (130 to 135 atoms): 48 to 205 s each on 16 vCPUs (AMD EPYC, Intel Xeon 6975P-C, Intel Xeon Platinum 8259CL).", "RPBE single point in our DFT code, with a search for lower electronic states, 5 runs (130 to 135 atoms): 39 to 101 s each on 16 vCPUs (AMD EPYC, Intel Xeon, Intel Xeon 6975P-C).", "HSE06-D3(BJ) single point in our DFT code, with a search for lower electronic states, 3 runs (130 to 135 atoms): 20 to 23 s each on one H200.", "ωB97M-V single point in our DFT code, with a search for lower electronic states, 3 runs (135 atoms): 58 to 63 s each on one H100.", "HSE06-D3(BJ) single point in our DFT code, with a search for lower electronic states, 2 runs (135 atoms): 22 s each on one H100.", "search for a molecule's low forms with the learned potential OrbMol-v2, 6 runs (2 to 5 atoms): 9 to 18 s each on 8 vCPUs (AMD EPYC, Intel Xeon).", "r²SCAN+rVV10 relaxation of a molecule in our DFT code, with the learned potential OrbMol-v2 choosing the steps, 6 runs (2 to 5 atoms): 12 to 18 s each on 16 vCPUs (AMD EPYC).", "r²SCAN+rVV10 single point of a molecule in our DFT code, with a search for lower electronic states, 6 runs (2 to 5 atoms): 32 to 137 s each on 8 vCPUs (AMD EPYC, Intel Xeon).", "rev-vdW-DF2 single point of a molecule in our DFT code, with a search for lower electronic states, 6 runs (2 to 5 atoms): 18 to 52 s each on 8 vCPUs (AMD EPYC, AMD EPYC 9755).", "RPBE single point of a molecule in our DFT code, with a search for lower electronic states, 6 runs (2 to 5 atoms): 9 to 46 s each on 8 vCPUs (AMD EPYC, Intel Xeon).", "HSE06-D3(BJ) single point of a molecule in our DFT code, with a search for lower electronic states, 2 runs (2 atoms): 19 to 23 s each on 8 vCPUs (AMD EPYC).", "ωB97M-V single point of a molecule in our DFT code, with a search for lower electronic states, 2 runs (2 atoms): 66 to 90 s each on 8 vCPUs (AMD EPYC).", "ωB97M-V single point in our DFT code, with a search for lower electronic states, 2 runs (130 atoms): 57 to 63 s each on one H200.", "HSE06-D3(BJ) single point of a molecule in our DFT code, with a search for lower electronic states (5 atoms): 74 s on 16 vCPUs (Intel Xeon).", "ωB97M-V single point of a molecule in our DFT code, with a search for lower electronic states (5 atoms): 69 s on 16 vCPUs (AMD EPYC).", "HSE06-D3(BJ) single point of a molecule in our DFT code, with a search for lower electronic states, 3 runs (5 atoms): 11 to 17 s each on one H200.", "ωB97M-V single point of a molecule in our DFT code, with a search for lower electronic states, 3 runs (5 atoms): 14 to 20 s each on one H200.", "r²SCAN+rVV10 single point of the bulk crystal in our DFT code, with a search for lower electronic states (30 atoms): 18 s on 16 vCPUs (AMD EPYC).", "rev-vdW-DF2 single point of the bulk crystal in our DFT code, with a search for lower electronic states (30 atoms): 11 s on 16 vCPUs (AMD EPYC).", "RPBE single point of the bulk crystal in our DFT code, with a search for lower electronic states (30 atoms): 10 s on 16 vCPUs (AMD EPYC).", "HSE06-D3(BJ) single point of the bulk crystal in our DFT code, with a search for lower electronic states (30 atoms): 23 s on one H200.", "ωB97M-V single point of the bulk crystal in our DFT code, with a search for lower electronic states (30 atoms): 36 s on one H200."]}